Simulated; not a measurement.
{"formula": "La2Ag3Ga5", "space_group": "Ibam", "property": "Bader charges", "method": {"name": "r²SCAN, with Bader's analysis of the density", "program": "our DFT code", "known_error": "In our tests on over 100 crystals, our DFT code's and VASP's mean charges of an element differed by 0.01 e in the median, and by about 0.3 e at most, in perchlorates, where our DFT code's match a calculation with all the electrons."}, "notes": ["Sites are numbered by element in the order of the structure's list, and are given only where an element's atoms differ by 0.05 e or more.", "A Bader charge is not an oxidation state: in a salt it's usually smaller, and in an alloy it also counts how the atoms share the space.", "Our own script averages the atoms' charges, and gives any maximum of the density on a bond between two like atoms of a non-metal or metalloid to those atoms.", "Electrons between the atoms, as in an electride, count as an atom's unless the density has a maximum there."], "values": {"mean_charges_e": {"La": 1.53, "Ag": -0.67, "Ga": -0.21}, "charges_of_unlike_sites_e": {"Ag1": -0.48, "Ag2": -0.77, "Ga1": -0.13, "Ga2": -0.16, "Ga3": -0.29}, "mean_basin_volumes_Å3": {"La": 23.4, "Ag": 21.9, "Ga": 19.1}}, "structure": {"cell": {"a": 10.608, "b": 12.683, "c": 6.186}, "sites": [["La", "8j", 0.2356, 0.3726, 0], ["Ag", "4a", 0, 0, 0.25], ["Ag", "8j", 0.1127, 0.6357, 0], ["Ga", "4b", 0.5, 0, 0.25], ["Ga", "8g", 0, 0.2258, 0.25], ["Ga", "8j", 0.1487, 0.1179, 0]], "relaxed_in": "r²SCAN", "starting_structure": "a calculated one from the Alexandria database"}, "ground_state": {"method": "r²SCAN", "program": "our DFT code", "energy_above_hull_meV_per_atom": 27, "magnetic_order": "none"}, "run_times": {"this_property": ["Our DFT code, r²SCAN single point with Bader charges (20 atoms, 256 k-points): 22 s on 16 vCPUs (AMD EPYC)."]}}